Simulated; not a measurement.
{"formula": "MgZn(TeO3)2", "space_group": "C2/c", "property": "refractive index and optical absorption", "method": {"name": "r²SCAN by independent particles, moved to HSE06's gap, without excitons, local fields, phonons or spin–orbit coupling", "program": "dft", "known_error": "In our tests on 54 crystals with direct gaps over 1.2 eV, it missed the refractive index measured below the gap by 3% on average, while Abbe numbers were about a quarter too high, and absorption near the edge was often only half the measured."}, "notes": ["Local fields, which are strong in a molecule or a molecular ion, would lower the index most along its bonds, and can halve the birefringence. If p, d or f levels of Te form a band edge, spin–orbit coupling mixes them, which can brighten a weak or forbidden transition, though not one that parity forbids, and can shrink the spread between polarisations.", "Coordinates of k are in the reciprocal axes of the conventional cell.", "The remaining notes are on the crystal's structure and ground state.", "The gap in r²SCAN is typically 20 to 30% too narrow, by our tests."], "values": {"refractive_index_at_long_wavelengths": 1.98, "electronic_permittivity": 3.92, "refractive_index_at_589_nm": 2.04, "refractive_index_at_589_nm_by_polarisation": {"along b": 1.98, "at 31° from a": 2.01, "at 56° from c": 2.12}, "birefringence_at_long_wavelengths": 0.125, "birefringence_at_589_nm": 0.147, "abbe_number": 23, "onset_of_direct_absorption_at_1_per_μm_eV": 4.06, "onset_above_band_gap_eV": 0.02, "onset_of_direct_absorption_at_10_per_μm_eV": 4.29, "direct_absorption_at_589_nm_per_μm": 0, "efficiency_of_an_ideal_solar_cell_0.5_μm_thick_by_direct_absorption_percent": 0.0}, "structure": {"cell": {"a": 9.664, "b": 9.649, "c": 6.792, "beta": 114.84}, "sites": [["Mg", "4e", 0, 0.0576, 0.25], ["Zn", "4e", 0, 0.7427, 0.25], ["Te", "8f", 0.1893, 0.369, 0.2769], ["O", "8f", 0.0962, 0.1064, 0.6431], ["O", "8f", 0.1311, 0.3731, 0.9784], ["O", "8f", 0.1833, 0.1751, 0.3057]], "relaxed_in": "r²SCAN", "starting_structure": "a calculated one from the Alexandria database"}, "ground_state": {"method": "r²SCAN", "program": "dft", "energy_above_hull_meV_per_atom": 81, "magnetic_order": "none"}, "notes_on_the_results": {"notes": ["Every transition is moved up by 0.85 eV, which makes the least direct gap 4.05 eV, as in HSE06. That is also its band gap, to within 0.02 eV.", "The transition across r²SCAN's least direct gap, at a point near k = (0.94, 0, −0.26), is weak: its Kane energy 2|p|²/m is 0.55 eV, as a mean over polarisations. The first transition at that point whose mean Kane energy is 1 eV or more lies 1.26 eV higher.", "Some polarisation reaches 1 per μm at 4.05 eV, and at 4.24 eV all of them do, a spread of 0.19 eV. The first polarisation lies perpendicular to the bc plane and the last along b, 90° apart.", "Up to 11 eV, the mean ε₂, smoothed by 0.1 eV, has peaks of 2.4 at 4.5 eV, 5.0 at 6.6 eV, 4.0 at 8.3 eV and 3.0 at 9.8 eV.", "The onsets share the error of HSE06's gap. In our tests on crystals other than halides to which it gave 4 to 6 eV, HSE06 missed 14 measured band gaps by 0.4 eV on average, nearly always too narrow, and 28 edges of absorption by as much, either way."]}, "run_times": {"this_property": ["HSE06 single point with band energies (20 atoms, 18 k-points, bands at 7 k-points): 20 s on 16 vCPUs (AMD EPYC).", "r²SCAN single point with independent-particle optics (20 atoms, 60 k-points, 152 bands, k·p interpolation between the k-points): 98 s on 4 vCPUs (AMD EPYC).", "r²SCAN single point with independent-particle optics (20 atoms, 60 k-points, 1 k-point for the optics, 32 empty bands): 27 s on 4 vCPUs (AMD EPYC).", "Together these used 14 vCPU-minutes."]}}